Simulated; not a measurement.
{"film": "organosilicate glass (SiCOH) with two methyl groups to three Si", "gas": "He", "method": "Plane-wave PAW DFT in VASP 6.6.1, at Γ, in fixed periodic cells with one neutral molecule or atom of the gas. The learned potential PET-MAD-S 1.6, with D3, proposed the sites and paths, and chose the optimiser's steps. Any structure here was then relaxed on r²SCAN+rVV10's own forces, with a cutoff of 400 eV and VASP's standard PAW datasets for most non-metals. Those settings also gave the vibrations, and leave multiple bonds such as N₂'s about 1% too long. Energies are single points at those structures, with more accurate datasets and a cutoff of 600 eV, in r²SCAN+rVV10, rev-vdW-DF2, PBE0-D3(BJ) and r²SCAN. The last lacks long-range dispersion, and any of them may prefer another site or path than the first's. Spin is assumed to be absent. Energies have no zero-point or thermal term, unless they say so.", "cells": "The film is modelled by 5 periodic cells, with no surface, which were chosen from 12 for a low energy and a wide gap. Each was built from chosen groups, with no dangling bond, by Wooten, Winer and Weaire's bond switching on our own rough springs, at a chosen 1.45 g/cm³, so its chemistry is assumed, and a deposited film has more defects. The learned potential PET-MAD-S 1.6 then relaxed each, with or without a brief anneal, and kept whichever of 50 or more local disturbances lowered it, and r²SCAN+rVV10 relaxed it to zero stress. This case tried 5 of them, with their atoms relaxed again in VASP.", "check_against_measurements": "This case has no verdict of its own. r²SCAN+rVV10's medians, with zero-point energy, were compared with measurements by marks that were set beforehand. Plain, melt-quenched amorphous SiO₂ passes, against silica glass. For He, Ne, H₂, O₂, Ar and N₂ the barriers to diffusion are off by 0.11 eV (14%) on average, and the permeabilities, at 200 to 1,000 °C, by a factor of 5. With Kr too, the permeabilities' activation energies are off by 0.16 eV (19%). Ar's barriers are too high, and O₂'s and N₂'s too low. SiO₂ of ordinary density that was built by bond switching is too open: its permeabilities are about 30 times too high, and their activation energies just miss their mark of 25%. A looser set of four barriers to diffusion, whose real films may differ from these cells, is off by 44%, and misses its mark of 35%. He's in amorphous ZrSiO₄ is within 1%, and water's is too low by under 10% in SiO₂ and by about a quarter in porous SiCOH, but H₂'s in hydrogenated carbon is six times too high. Against membranes that probably have pores or defects, with no mark, the activation energies of He and H₂ in SiC:H are six to eight times too high, and in the most methylated SiCOH, He's is about 20% too high and CO₂'s a third of the measured one. So a deposited film may pass a gas far more easily than these cells do.", "known_errors": "These are of the barrier to permeation in r²SCAN+rVV10, with percentages of the values' mean size. A case's cells scatter by 0.42 eV (37%) on average, as a standard deviation, so a median of five is itself rough. In cells of 22 films, nearly all of light elements, eight k-points or single points in a second code (our DFT code) each moved it by under 0.01 eV (under 1%) on average. Relaxing at the final settings moved it by 0.02 eV (1%), mostly through one cell that fell by a fifth. In the learned potential, eight copies of the cell with one molecule lowered it by 0.04 eV (3%) on average, and by up to 0.12 eV, in the 20 that converged. A harder search from another seed gave the same value, to 0.03 eV, in 24 of 28 cells, a lower one in two, a higher one in one, and no path in one. ", "film_alone": {"atoms_in_a_cell": {"Si": 27, "C": 18, "O": 45, "H": 54}, "density_g_per_cm3": 1.61, "median_gap_at_Γ_eV": {"r²SCAN+rVV10": 6.12, "rev-vdW-DF2": 5.34, "PBE0-D3(BJ)": 7.88, "r²SCAN": 6.26}}, "definitions": "A cell's path is the lowest that was found on which the gas can go on without end, in any one direction, through the periodic film. A window is a narrow place between two voids, and a top is a maximum of the energy along a path. The barrier to permeation is the highest top's energy minus the free gas's, and is negative where the whole path lies below that. The barrier to diffusion is that top's energy minus the cell's lowest site's, for a gas that has come to equilibrium among the sites. The gas has to stay whole, with no new covalent bond, though it may bind to a metal's ion, and H₂O, NH₃, HF and H₂ to any cation. Nothing here includes pinholes, cracks, grain boundaries, pores wider than a cell or transport after a reaction, any of which can carry far more in a real film. The potential searched the windows, dropping any hop in which the gas reacts, and it alone shows that a path joins up. DFT converged those of its tops that could be the highest, and their rivals, and then relaxed to both sides of the highest. A ring is a loop of the film's bonds at that top. The gas is followed in straight lines from the top to the minima on both sides, and may cross the smallest ring well before or after the top, which counts only if that ring is still whole. A larger ring is also named if one was found around the gas at the top. A top's lowest vibration is taken for the one along the path, and is left out. The gas's vibrations are harmonic, with the film held. One whose force constant is negative or under 0.05 eV/Å² is listed as soft, and is raised to that wherever it's used. The film's strain energy is that of its atoms as they stand, with the gas taken away, minus the relaxed film's. Two of the film's atoms count as bonded up to 0.33 Å beyond their covalent radii's sum, but not a metal to a metal, Si or Ge, nor two cations that only share an edge. A bond is listed as broken or made only if their distance also changes by more than 0.5 Å.", "cells_with_a_value": 5, "doubts": ["Some of these results are doubtful; see the notes after them."], "median_barrier_to_permeation_eV": {"r²SCAN+rVV10": 0.08, "rev-vdW-DF2": 0.11, "PBE0-D3(BJ)": 0.06, "r²SCAN": 0.12}, "methods_with_dispersion_agree_on_that": {"on_the_sign": true, "spread_eV": 0.05, "as_a_percent_of_r²SCAN+rVV10's": 62}, "median_barrier_to_diffusion_eV": {"r²SCAN+rVV10": 0.12, "rev-vdW-DF2": 0.16, "PBE0-D3(BJ)": 0.11, "r²SCAN": 0.12}, "r²SCAN+rVV10's_medians_with_the_gas's_zero-point_energy_eV": {"permeation": 0.11, "diffusion": 0.13}, "rough_permeability": {"about": "By transition-state theory at each cell's highest top alone: (kT/h) × (q_top/q_gas) × exp(−E/kT) × L²/(3V) ÷ RT. E is the barrier to permeation with no zero-point energy, L the path's repeat and V the cell's volume. q_top is the partition function of the gas's vibrations there, less the lowest, and q_gas the free ideal gas's in a unit volume, both from the bottoms of their wells. Every method takes r²SCAN+rVV10's vibrations. For a dilute gas, the flux through a film is this times the difference in pressure, divided by the thickness. It leaves out other paths and tops, tunnelling, the film's own motion and any change in the film on heating. It's therefore uncertain by a power of ten at best, and by many where the barrier is high, the film is cold or the cells differ.", "median_log10_of_mol_per_m_s_Pa": {"25 °C": {"r²SCAN+rVV10": -14.3, "rev-vdW-DF2": -14.7, "PBE0-D3(BJ)": -13.9, "r²SCAN": -14.9}, "200 °C": {"r²SCAN+rVV10": -13.7, "rev-vdW-DF2": -13.9, "PBE0-D3(BJ)": -13.4, "r²SCAN": -14.0}, "400 °C": {"r²SCAN+rVV10": -13.3, "rev-vdW-DF2": -13.5, "PBE0-D3(BJ)": -13.1, "r²SCAN": -13.6}}, "r²SCAN+rVV10's_in_each_cell": {"25 °C": [-16.3, -13.3, -14.3, -13.1, -15.4], "200 °C": [-15.1, -12.8, -13.7, -12.8, -14.3], "400 °C": [-14.4, -12.5, -13.3, -12.6, -13.7]}}, "by_cell": {"cell 1": {"search": "The potential tried 74 windows and relaxed 43 hops among 31 sites, in 13,781 force calls. The path repeats after 12.1 Å. DFT was run at 1 of its 5 tops, and at 10 of rival paths.", "highest_top": {"energy_above_the_free_gas_eV": {"r²SCAN+rVV10": 0.18, "rev-vdW-DF2": 0.19, "PBE0-D3(BJ)": 0.16, "r²SCAN": 0.21}, "r²SCAN+rVV10": {"it_is": "a converged saddle", "zero-point_energy_above_the_free_gas's_eV": 0.03, "gas's_wavenumbers_per_cm": [190, 370], "nearest_contacts_Å": "He···H 2.03, He···H 2.11, He···H 2.20, He···H 2.37, He···H 2.42, He···H 2.54", "gas's_Bader_charge": -0.02, "from_its_centre_to_the_untouched_film's_nearest_atom_Å": 1.88, "film's_largest_move_Å": "H 0.26", "film's_strain_energy_eV": 0.03, "film's_bonds_changed": "none", "film's_atoms_within_4_Å_of_that_centre": "H -1.94 -0.26 0.55; H 1.89 -0.85 -0.41; H -0.77 1.78 -1.04; H 1.21 -1.82 0.90; H -0.86 2.15 0.70; H -0.75 -2.24 -0.92; C 2.14 -1.53 0.40; C -0.77 2.59 -0.30; H 2.22 1.67 0.22; C -2.96 0.11 0.54; H 0.20 3.10 -0.36; H 2.76 -0.99 1.12; H -3.04 0.93 -0.18; C -1.68 -2.82 -0.92; H -2.50 -2.15 -1.18; O -1.88 -2.49 1.90; H 3.49 0.85 -0.71; H -3.61 -0.71 0.20; C 3.22 1.79 -0.21; H -0.57 0.51 -3.74; H -0.17 -0.82 3.75; H 1.56 2.21 2.88"}}, "barrier_to_diffusion_eV": {"r²SCAN+rVV10": 0.21, "rev-vdW-DF2": 0.23, "PBE0-D3(BJ)": 0.19, "r²SCAN": 0.2}, "the_step_across_that_top_in_r²SCAN+rVV10": {"gas's_move_Å": 5.1, "film's_largest_move_Å": 0.1, "smallest_ring_found_that_the_gas_passes_through": "our search found none, but can miss a large one", "top_above_the_minima_on_its_two_sides,_at_the_relaxations'_settings_eV": [0.17, 0.2]}}, "cell 2": {"search": "The potential tried 74 windows and relaxed 46 hops among 33 sites, in 7,987 force calls. The path repeats after 17.4 Å. DFT was run at 14 of its 15 tops, and at 2 of rival paths.", "highest_top": {"energy_above_the_free_gas_eV": {"rev-vdW-DF2": 0.04, "PBE0-D3(BJ)": 0.04, "r²SCAN": 0.09}, "r²SCAN+rVV10": {"it_is": "a converged saddle", "zero-point_energy_above_the_free_gas's_eV": 0.01, "gas's_wavenumbers_per_cm": [110, 130], "nearest_contacts_Å": "He···H 2.47, He···H 2.58, He···H 2.68, He···H 2.81, He···H 2.91, He···H 3.00", "gas's_Bader_charge": -0.01, "from_its_centre_to_the_untouched_film's_nearest_atom_Å": 2.15, "film's_largest_move_Å": "H 1.33", "film's_strain_energy_eV": 0.07, "film's_bonds_changed": "none", "film's_atoms_within_4_Å_of_that_centre": "H -2.28 -0.95 -0.06; H 1.90 -0.23 -1.73; H 0.43 2.46 0.99; H 0.32 -0.42 2.76; H 1.53 -1.95 -1.53; H 1.69 1.60 1.89; C 0.84 2.28 1.99; H 0.08 1.79 2.60; O -2.01 1.45 -1.97; C 2.14 -1.23 -2.09; C -3.23 -0.59 -0.47; O -2.64 2.01 0.52; Si -3.12 1.21 -0.81; O 0.23 2.84 -2.09; C -0.25 -1.14 3.35; H -0.14 -2.13 2.90; H -1.31 -0.86 3.29; H -0.76 -3.57 -0.50; Si -1.04 2.29 -2.94; H -3.43 -1.17 -1.38; H 3.19 -1.44 -1.84"}}, "barrier_to_diffusion_eV": {"r²SCAN+rVV10": 0.1, "rev-vdW-DF2": 0.1, "PBE0-D3(BJ)": 0.09, "r²SCAN": 0.09}}, "cell 3": {"search": "The potential tried 74 windows and relaxed 42 hops among 44 sites, in 11,257 force calls. The path repeats after 12.3 Å. DFT was run at 5 of its 6 tops, and at 1 of rival paths.", "highest_top": {"energy_above_the_free_gas_eV": {"r²SCAN+rVV10": 0.08, "rev-vdW-DF2": 0.11, "PBE0-D3(BJ)": 0.06, "r²SCAN": 0.12}, "r²SCAN+rVV10": {"zero-point_energy_above_the_free_gas's_eV": 0.02, "gas's_wavenumbers_per_cm": [120, 230], "nearest_contacts_Å": "He···H 2.18, He···H 2.21, He···H 2.65, He···H 2.68, He···O 2.82, He···H 2.94", "gas's_Bader_charge": -0.01, "from_its_centre_to_the_untouched_film's_nearest_atom_Å": 1.77, "film's_largest_move_Å": "H 0.80", "film's_strain_energy_eV": 0.05, "film's_bonds_changed": "none", "film's_atoms_within_4_Å_of_that_centre": "H -1.92 0.55 0.87; H 1.27 -0.81 -1.62; H 1.93 -1.63 0.81; H 2.06 1.71 0.13; O 0.89 0.25 2.66; H 0.48 0.15 -2.89; H -1.32 2.47 -0.87; C 1.18 -0.67 -2.70; C -2.88 0.15 1.21; H -3.11 -0.73 0.61; Si 1.33 1.82 2.46; C 2.55 1.94 1.08; O 0.01 2.72 2.15; H -2.75 -0.16 2.25; C 2.48 -2.55 0.56; H 1.93 -3.07 -0.23; H 2.17 -0.39 -3.08; H 3.38 1.25 1.21; C -1.96 2.93 -1.64; O -3.20 0.48 -2.33"}}, "barrier_to_diffusion_eV": {"r²SCAN+rVV10": 0.12, "rev-vdW-DF2": 0.16, "PBE0-D3(BJ)": 0.11, "r²SCAN": 0.12}, "the_step_across_that_top_in_r²SCAN+rVV10": {"gas's_move_Å": 3.2, "film's_largest_move_Å": 0.3, "smallest_ring_found_that_the_gas_passes_through": "our search found none, but can miss a large one", "top_above_the_minima_on_its_two_sides,_at_the_relaxations'_settings_eV": [0.08, 0.02]}}, "cell 4": {"search": "The potential tried 73 windows and relaxed 36 hops among 37 sites, in 7,788 force calls. The path repeats after 12.3 Å. DFT was run at 6 of its 6 tops, and at 2 of rival paths.", "highest_top": {"energy_above_the_free_gas_eV": {"r²SCAN+rVV10": 0.03, "rev-vdW-DF2": 0.05, "PBE0-D3(BJ)": 0.01, "r²SCAN": 0.07}, "r²SCAN+rVV10": {"it_is": "a structure that was relaxed across the path, where the energy was still rising", "zero-point_energy_above_the_free_gas's_eV": 0.02, "gas's_wavenumbers_per_cm": [60, 220], "nearest_contacts_Å": "He···H 2.45, He···H 2.45, He···H 2.56, He···O 2.81, He···O 2.85, He···C 2.96", "gas's_Bader_charge": -0.01, "from_its_centre_to_the_untouched_film's_nearest_atom_Å": 2.26, "film's_largest_move_Å": "H 0.37", "film's_strain_energy_eV": 0.02, "film's_bonds_changed": "none", "film's_atoms_within_4_Å_of_that_centre": "H 1.82 0.56 -1.53; H -2.40 -0.23 -0.48; H 1.55 -1.18 -1.65; O -1.72 -1.30 1.81; O -2.01 1.30 1.55; C 2.01 -0.32 -2.14; O -0.01 0.34 2.94; Si -1.57 0.12 2.55; H 2.36 1.85 1.03; C -3.39 -0.56 -0.80; H -1.18 2.14 -2.58; O -1.80 -3.23 0.06; Si -1.70 -2.90 1.64; H 2.22 -1.71 2.50; H 3.09 -0.48 -2.18; H 0.69 -3.41 1.61; O -0.21 0.40 -3.84; H -3.78 -1.24 -0.03"}}, "barrier_to_diffusion_eV": {"r²SCAN+rVV10": 0.05, "rev-vdW-DF2": 0.09, "PBE0-D3(BJ)": 0.05, "r²SCAN": 0.06}}, "cell 5": {"search": "The potential tried 74 windows and relaxed 47 hops among 41 sites, in 12,745 force calls. The path repeats after 16.9 Å. DFT was run at 4 of its 8 tops, and at 7 of rival paths.", "highest_top": {"energy_above_the_free_gas_eV": {"r²SCAN+rVV10": 0.15, "rev-vdW-DF2": 0.23, "PBE0-D3(BJ)": 0.16, "r²SCAN": 0.2}, "r²SCAN+rVV10": {"it_is": "a converged saddle", "zero-point_energy_above_the_free_gas's_eV": 0.03, "gas's_wavenumbers_per_cm": [130, 290], "nearest_contacts_Å": "He···H 2.21, He···H 2.34, He···O 2.54, He···H 2.71, He···H 2.72, He···C 2.92", "gas's_Bader_charge": -0.01, "from_its_centre_to_the_untouched_film's_nearest_atom_Å": 1.48, "film's_largest_move_Å": "H 1.31", "film's_strain_energy_eV": 0.11, "film's_bonds_changed": "none", "film's_atoms_within_4_Å_of_that_centre": "H -0.35 0.51 -2.13; H -0.63 2.23 -0.29; O 0.64 -1.59 1.87; H -1.67 1.84 1.08; H 1.32 -0.01 -2.38; C 0.49 0.55 -2.82; H -0.67 0.81 2.74; C -1.54 2.52 0.23; Si -0.86 -1.63 2.50; O -1.89 -2.24 1.38; O 2.19 -2.51 -0.11; C -1.38 0.05 3.05; H 3.30 -0.28 0.97; Si 1.66 -2.76 1.39; H -2.36 0.30 2.63; H 0.18 0.03 -3.73; O -3.57 0.93 -1.04; H 3.44 1.47 0.85; O 1.81 2.83 -1.86; H -1.39 3.53 0.61; Si -3.04 2.46 -0.84"}}, "barrier_to_diffusion_eV": {"r²SCAN+rVV10": 0.2, "rev-vdW-DF2": 0.29, "PBE0-D3(BJ)": 0.21, "r²SCAN": 0.22}, "the_step_across_that_top_in_r²SCAN+rVV10": {"gas's_move_Å": 4.9, "film's_largest_move_Å": 0.9, "smallest_ring_found_that_the_gas_passes_through": "Si₁₂O₁₂", "larger_ring_found_around_the_gas_at_the_top": "Si₁₃O₁₃", "top_above_the_minima_on_its_two_sides,_at_the_relaxations'_settings_eV": [0.2, 0.11]}}}, "notes_on_the_results": {"doubts": ["Across cell 2's highest top the gas's centre moves only 0.1 Å, so there it only turns or shifts, and a lower path may avoid that.", "The search in cell 2 stopped at its limit, so a lower path is more likely to have been missed there.", "The relaxations from the two sides of cell 4's highest top ended in about the same place, so DFT hasn't shown what it joins.", "At cell 4's highest top, no saddle was accepted, and the energy was still rising along the proposed direction, so that value could be too low or too high."]}, "run_times": ["r²SCAN+rVV10 relaxation and vibrations of the free gas, in VASP (1 atoms): 45 s on 16 vCPUs (AMD EPYC).", "single points in r²SCAN+rVV10, then rev-vdW-DF2, then r²SCAN, then PBE0-D3(BJ), in VASP, 16 runs (1 to 145 atoms): 185 to 2,418 s each on 16 vCPUs (AMD EPYC, Intel Xeon).", "r²SCAN+rVV10 relaxation of the film alone, in VASP, 6 runs (144 atoms): 234 to 793 s each on 16 vCPUs (AMD EPYC, Intel Xeon).", "the search for sites and paths with the learned potential PET-MAD-S 1.6, 5 runs (145 atoms): 1,296 to 2,531 s each on 16 vCPUs (AMD EPYC).", "r²SCAN+rVV10 relaxation of the gas at a site, in VASP, 20 runs (145 atoms): 144 to 652 s each on 16 vCPUs (AMD EPYC, Intel Xeon).", "r²SCAN+rVV10 search for the saddle at a top, in VASP, 52 runs (145 atoms): 296 to 2,036 s each on 16 vCPUs (AMD EPYC, Intel Xeon).", "r²SCAN+rVV10 second search for a saddle, with the electrons converged to 1e-7 eV, in VASP (145 atoms): 720 s on 16 vCPUs (AMD EPYC).", "r²SCAN+rVV10 relaxations from both sides of the highest top, in VASP, 5 runs (145 atoms): 899 to 1,882 s each on 16 vCPUs (AMD EPYC, Intel Xeon).", "single points in r²SCAN+rVV10, in VASP, 10 runs (144 atoms): 325 to 438 s each on 16 vCPUs (AMD EPYC, Intel Xeon).", "r²SCAN+rVV10 vibrations of the gas in the held film, in VASP, 10 runs (145 atoms): 320 to 554 s each on 16 vCPUs (AMD EPYC)."]}